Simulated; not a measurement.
{"formula": "IrSbSe", "space_group": "P2_13", "property": "point defect", "of": {"defect": "O on Se's site"}, "method": {"name": "r²SCAN supercell at one k-point, searched from several starting structures in PBEsol, corrected for its size, and set against HSE06's band edges", "program": "VASP 6.6.1, with our DFT code for the band edges and the permittivity, and pydefect 0.10.1 for the correction", "known_error": "This sort of defect wasn't checked systematically, but donors' levels deeper than 0.1 eV were 0.4 eV from measured ones on average, and anion vacancies' 0.6 eV; formation energies were 0.5 eV off for Schottky and Frenkel pairs, nearly all in halides, and a like calculation of neutral oxygen vacancies was 0.8 eV off."}, "notes": ["O₂ is taken as no richer than at 1000 K and 1 bar, and all else is at 0 K.", "An electron that might trap itself beside it wasn't sought. Only the nearest neighbours are listed, so longer bonds may be left out.", "The remaining notes are on the crystal's structure and ground state.", "The gap in r²SCAN is typically 20 to 30% too narrow, by our tests."], "caution": "Some of these results are doubtful; see the notes after them.", "structure": {"cell": {"a": 6.229}, "sites": [["Ir", "4a", 0.254, 0.254, 0.254], ["Sb", "4a", 0.626, 0.626, 0.626], ["Se", "4a", 0.8703, 0.8703, 0.8703]], "relaxed_in": "r²SCAN", "starting_structure": "a calculated one from the Materials Project"}, "values": {"host_band_gap_eV": 1.91, "stable_charges": [0], "transition_levels": [], "formation_energy_with_fermi_level_at_valence_band_top_eV": {"0": 1.59}, "formation_energy_with_fermi_level_in_mid_gap_eV": 1.59, "growth_for_these_energies": {"favours_the_defect": "most", "chemical_potentials_from_elements_at_0_K_eV": {"O": -1.92, "Se": -0.98}, "in_equilibrium_with": ["elemental Ir", "solid IrSb₂ from the Materials Project", "solid SbO₂ from the Materials Project"]}}, "ground_state": {"method": "r²SCAN", "program": "our DFT code", "energy_above_hull_meV_per_atom": 0, "magnetic_order": "none"}, "notes_on_the_results": {"notes": ["Charges from +2 to −2 were calculated, in a supercell of 48 atoms whose images lie 10.8 Å apart. There, at one mean-value k-point, away from Γ, VASP relaxed 13 defect structures with PBEsol, and then, with r²SCAN, the best at each charge that the defect held. A relaxation stops, often at its first step in the second functional, once it is predicted to gain under 4 meV more in the first or 8 meV in the second, and that gain is counted. One that runs out of steps may have up to 50 meV left. The size correction (after Kumagai and Oba) uses a static permittivity of 20.", "Aligned by the mean electrostatic potential, HSE06's valence-band top lies 0.27 eV below r²SCAN's, and its conduction-band bottom 0.17 eV above r²SCAN's, whose gap is 1.47 eV with the supercell's settings. These values leave out spin–orbit coupling, which narrows the ground state's gap by 0.07 eV. Unless it is said below, a deep level stays put while those edges move, so its depth changes by that edge's shift.", "The defect is neutral at every Fermi level, with no level in the gap.", "At a charge of 0, it has 1 Sb at 2.08 Å and 3 Ir at 2.58 to 2.68 Å, where Se had 3 Ir at 2.57 Å and 1 Sb at 2.64 Å, and lies 0.3 Å off the site.", "Another form of this crystal is 2 meV per atom lower, so this one may be unstable to a distortion that this supercell can't hold."]}, "run_times": {"this_property": ["Our DFT code, r²SCAN single point (12 atoms, 54 k-points): 10 s on 4 vCPUs (AMD EPYC).", "Our DFT code, HSE06 single point with band energies (12 atoms, 54 k-points, bands at 4 k-points): 95 s on 16 vCPUs (AMD EPYC).", "Our DFT code, r²SCAN single point with band energies (12 atoms, 5×5×5 k-mesh, bands at 4 k-points): 13 s on 4 vCPUs (AMD EPYC).", "Our DFT code, r²SCAN DFPT Γ-point phonons, permittivity and Born charges with their ground state (12 atoms, 54 k-points, further k-points of its own for the field's response): 41 s on 16 vCPUs (AMD EPYC).", "pydefect, finite-size charge corrections, 12 runs: 2 to 3 s each on 4 vCPUs, summing to 28 s.", "Its runs, timed or not, include those on the perfect crystal, and any on an element, but not those behind its hull of competing phases."]}}